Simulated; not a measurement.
{"what": "Decomposition of RuCl4 in the gas", "formula": "RuCl4", "about": "The first step by which one uncharged molecule falls into two, in the gas, which competes with atomic layer deposition. Routes of several steps, chains of radicals, reactions between molecules and those on surfaces weren't searched, and any of them can be far faster. The molecule is a precursor, a co-reactant or a possible by-product of a cycle that deposits a conductor, and may never have been made. Formulas show which atoms are joined, and no multiple bonds.", "method": {"program": "The DFT code, in Gaussian basis sets, with all electrons and scalar relativity (X2C), but for the values that are marked as in plane waves.", "search": "The learned potential OrbMol-v2 searched each species' shapes, conformers and spins. It also ranked the breaking of every bond outside a ring, and the usual eliminations, in which an atom or group moves through a ring of up to six to another that then leaves. It sought the saddles of up to six with low products. DFT followed the loss of each ligand from a metal, and what the potential found likeliest of the rest. Retro-ene steps, those that break two bonds of a ring, and most within one alkyl group weren't searched.", "structures": "The lowest few forms of each low spin, and the saddles, were relaxed in PBE0-D3(BJ), which also gave the harmonic vibrations. That used x2c-TZVPPall on C and H, and the energies' basis on other atoms.", "energies": "Single points on those structures, each with a search for lower electronic states, in x2c-TZVPPall (quadruple zeta from K on) with added diffuse functions, and with no counterpoise correction. Open shells are unrestricted, and so is a singlet where that lowers it. Each species has the spin that is lowest in ωB97M-V, which is the main method, and a saddle has the molecule's. ωB97M(2) is a double hybrid, which can fail badly for a partly filled d shell.", "CCSD(T)": "On restricted Hartree–Fock orbitals, in x2c-TZVPPall, plus MP2's change on going to x2c-QZVPPall with added diffuse functions. Hf to Hg instead have cc-pwCVTZ-PP and cc-pwCVQZ-PP, with core potentials. The valence is correlated, with any shells just under it. It isn't extrapolated to a complete basis.", "plane_waves": "Four functionals that are used on metals' surfaces are shown for comparison, and enter no rate. They are PAW single points on the same structures and spins, with 10 Å or more between periodic images, and cutoffs centred on 510 or 570 eV. RPBE has no dispersion, and optB88-vdW is close kin to rev-vdW-DF2, so their agreement shows little.", "thermal_terms": "An ideal gas of rigid rotors with unscaled harmonic vibrations, in one conformer. The entropy of modes under about 100 cm⁻¹ is damped by Grimme's formula. All the methods share these terms, and the spin–orbit shift.", "charges_and_bond_orders": "Intrinsic charges come from the DFT code's own form of intrinsic atomic orbitals, and bond orders are Wiberg–Mayer indices in similar orbitals.", "rates": "A channel with a saddle has transition-state theory's rate, with no tunnelling. One without is a rough ceiling, as no path was calculated: the equilibrium constant, times the rate at which its products would rejoin at every collision of hard spheres 5 Å across. That ceiling and kT/h cap every channel. A barrier to rejoining, a change of spin or the need to line up can make the real rate lower by powers of ten. Each is then slowed to 100 Pa of N2 by Lindemann and Hinshelwood's formula, with strong collisions and harmonic states. They're forward rates alone, and an error of 10 kJ/mol changes one 8-fold at 300 °C. The shared entropies' error can be tenfold too, and isn't in the spread."}, "check_against_measurements": "On 30 measured transition metals' bond enthalpies (nearly all to F, Cl or methyl, and none of them to Zr or Hf), ωB97M-V is off by a mean of 18 kJ/mol (4.8%), and passes the marks that were set beforehand. On 19 measured enthalpies of splitting dimers (halides of Li, Na, K, Al, Ga, In, Sn and Fe, and Al2Me6), ωB97M-V is off by a mean of 5 kJ/mol (3.1%), and passes the marks that were set beforehand. Its cases on iron's chlorides hadn't all given a value. Those had too few cases like this molecule's fastest channel to check it. Against 5 measured rates of silanes' and aluminium alkyls' eliminations at high pressure, the rates were off by a mean factor of 18.1 in ωB97M-V, 19.8 in PBE0-D3(BJ) and 86.0 in r²SCAN-D4. As free-energy barriers, in ωB97M-V, 8 differences between them of over 0.2 eV (0.68 on average) were 29% off, and 100% had the right sign. So ωB97M-V missed our pass mark (tenfold, with differences under 50% off and 85% right in sign). No transition metal's rate was checked, nor the slowing at low pressure.", "searched": {"starts_of_the_molecule": 66, "channels_ranked_by_the_learned_potential": 2, "saddles_sought": 1, "saddles_that_it_found": 1}, "doubts": ["Some of these results are doubtful; see the notes after them."], "channels": [{"reaction": "RuCl4 → RuCl3 + Cl", "how": "a ligand leaves the metal", "products_less_the_molecule": {"enthalpy_at_298_K_kJ_per_mol": {"ωB97M-V": 232.9, "PBE0-D3(BJ)": 237.4, "r²SCAN-D4": 254.3, "ωB97M(2)": 256.6, "CCSD(T)": 228.6}, "agreement": "They agree on its sign, and span 28 kJ/mol, or 12% of ωB97M-V's.", "the_same_in_plane_waves": {"rev-vdW-DF2": 291.4, "r²SCAN+rVV10": 256.5, "optB88-vdW": 284.4, "RPBE": 250.9}, "spin–orbit_shift_within_those_kJ_per_mol (self-consistent two-component PBE0's)": -2.8, "PBE0-D3(BJ)_entropy_at_298_K_and_1_bar_J_per_mol_K": 156}, "spin": "Reaching the products' lowest spins needs a change of spin, whose crossing wasn't calculated.", "ceiling_on_the_forward_rate_at_300_°C": {"log10_per_s_in_100_Pa_of_N2": {"ωB97M-V": -6.2, "PBE0-D3(BJ)": -6.5, "r²SCAN-D4": -7.9, "ωB97M(2)": -8.1, "CCSD(T)": -5.9}, "in_ωB97M-V": {"at_high_pressure": {"log10_per_s": -3.2, "Arrhenius_energy_kJ_per_mol": 233, "log10_of_the_prefactor_per_s": 18.1}, "log10_of_the_share_of_10_Pa_of_this_reactant_that_this_step_alone_would_split_at_equilibrium": -4.5}}}], "oligomers": {"Ru2Cl8 → 2 RuCl4": {"enthalpy_at_298_K_kJ_per_mol": {"ωB97M-V": 82.8, "PBE0-D3(BJ)": 99.6, "r²SCAN-D4": 109.2, "ωB97M(2)": 97.9}, "the_same_in_plane_waves": {"rev-vdW-DF2": 78.7, "r²SCAN+rVV10": 117.8, "optB88-vdW": 81.8, "RPBE": 1.9}, "spin–orbit_shift_within_those_kJ_per_mol (self-consistent two-component PBE0's)": -0.6}, "log10_of_the_share_of_formula_units_that_are_single_in_10_Pa": {"100 °C": {"ωB97M-V": 0.0, "PBE0-D3(BJ)": -0.8, "r²SCAN-D4": -1.4, "ωB97M(2)": -0.7}, "200 °C": {"ωB97M-V": 0.0, "PBE0-D3(BJ)": 0.0, "r²SCAN-D4": -0.1, "ωB97M(2)": 0.0}, "300 °C": {"ωB97M-V": 0.0, "PBE0-D3(BJ)": 0.0, "r²SCAN-D4": 0.0, "ωB97M(2)": 0.0}, "400 °C": {"ωB97M-V": 0.0, "PBE0-D3(BJ)": 0.0, "r²SCAN-D4": 0.0, "ωB97M(2)": 0.0}}}, "these_channels_together": {"conditions": "10 Pa of the vapour in 100 Pa of N2. In ωB97M-V at 300 °C the fastest is RuCl4 → RuCl3 + Cl, which has only a ceiling. Each channel is weighted by the share of the formula units that are in its reactant.", "fastest_of_them_at_300_°C": "the same in every method", "log10_of_the_ceiling_on_the_forward_rate_per_s": {"100 °C": {"ωB97M-V": -16.5, "PBE0-D3(BJ)": -17.8, "r²SCAN-D4": -20.6, "ωB97M(2)": -20.1, "CCSD(T)": -16.0}, "200 °C": {"ωB97M-V": -10.2, "PBE0-D3(BJ)": -10.6, "r²SCAN-D4": -12.3, "ωB97M(2)": -12.5, "CCSD(T)": -9.8}, "300 °C": {"ωB97M-V": -6.2, "PBE0-D3(BJ)": -6.5, "r²SCAN-D4": -7.9, "ωB97M(2)": -8.1, "CCSD(T)": -5.9}, "400 °C": {"ωB97M-V": -3.5, "PBE0-D3(BJ)": -3.8, "r²SCAN-D4": -4.9, "ωB97M(2)": -5.0, "CCSD(T)": -3.2}}, "spread_across_methods_in_powers_of_ten": {"100 °C": 4.6, "200 °C": 2.7, "300 °C": 2.2, "400 °C": 1.8}, "°C_at_which_the_ceiling_on_the_forward_rate_reaches_0.01_per_s": {"ωB97M-V": 475, "PBE0-D3(BJ)": 490, "r²SCAN-D4": 540, "ωB97M(2)": 550, "CCSD(T)": 460}, "°C_at_which_RuCl4 → RuCl3 + Cl_alone_would_split_1%_of_10_Pa_of_its_reactant_at_equilibrium": {"ωB97M-V": 470, "PBE0-D3(BJ)": 485, "r²SCAN-D4": 540, "ωB97M(2)": 545, "CCSD(T)": 460}}, "species": [{"species": "RuCl4", "spin_in_ωB97M-V": "singlet", "spins_relaxed_in_DFT": ["singlet", "triplet", "quintet"], "other_low_spins'_electronic_energies_over_it_kJ_per_mol": {"quintet": {"ωB97M-V": 29.4, "PBE0-D3(BJ)": 6.0, "r²SCAN-D4": -5.1, "ωB97M(2)": 38.0}, "triplet": {"ωB97M-V": 32.7, "PBE0-D3(BJ)": 21.1, "r²SCAN-D4": 17.5, "ωB97M(2)": 37.2}}, "in_PBE0-D3(BJ)": {"ligands": [{"ligand": "Cl", "count": 4, "distances_Å": {"Ru–Cl": [2.17]}, "summed_bond_order": 0.92, "intrinsic_charge_e": -0.24}], "centre's_charge_e": {"intrinsic": 0.96, "Bader": 1.3}, "dipole_moment_D": 0.0, "highest_filled_level_eV": -7.86, "orbital_gap_eV": 3.41, "zero_point_energy_kJ_per_mol": 13.1, "entropy_at_298_K_J_per_mol_K": 363, "atoms_Å": "Ru 0.000 0.000 0.000; Cl -0.201 2.161 0.007; Cl 1.838 -0.552 -1.013; Cl 0.054 -0.730 2.043; Cl -1.689 -0.880 -1.039"}}, {"species": "Ru2Cl8", "spin_in_ωB97M-V": "broken-symmetry singlet", "spins_relaxed_in_DFT": ["singlet", "quintet", "nonet"], "other_low_spins'_electronic_energies_over_it_kJ_per_mol": {"quintet": {"ωB97M-V": 0.3, "PBE0-D3(BJ)": -0.3, "r²SCAN-D4": -4.6, "ωB97M(2)": 0.0}}, "in_PBE0-D3(BJ)": {"ligands": [{"ligand": "Cl", "count": 3, "distances_Å": {"Ru–Cl": [2.198]}, "summed_bond_order": 0.91, "intrinsic_charge_e": -0.25}, {"ligand": "Cl, bridging", "count": 1, "distances_Å": {"Ru–Cl": [2.396, 2.433]}, "summed_bond_order": 0.84, "intrinsic_charge_e": -0.3}, {"ligand": "Cl, bridging", "count": 1, "distances_Å": {"Ru–Cl": [2.367, 2.471]}, "summed_bond_order": 0.82, "intrinsic_charge_e": -0.31}, {"ligand": "Cl", "count": 2, "distances_Å": {"Ru–Cl": [2.229]}, "summed_bond_order": 0.85, "intrinsic_charge_e": -0.29}, {"ligand": "Cl, bridging", "count": 1, "distances_Å": {"Ru–Cl": [2.232, 2.524]}, "summed_bond_order": 1.1, "intrinsic_charge_e": -0.12}], "distances_from_the_first_centre_to_the_others_Å": [3.174], "first_centre's_charge_e": {"intrinsic": 1.02, "Bader": 1.38}, "atoms_Å": "Ru 0.000 0.000 0.000; Cl 0.898 -0.870 1.808; Cl 1.920 -0.691 -1.255; Cl -0.406 1.197 -2.002; Cl -1.687 1.034 0.971; Ru 0.262 -0.955 -3.016; Cl 1.042 -2.974 -3.544; Cl -0.979 -1.755 -0.970; Cl 1.557 0.002 -4.541; Cl -1.583 -1.036 -4.201"}}, {"species": "RuCl3", "spin_in_ωB97M-V": "quartet", "spins_relaxed_in_DFT": ["doublet", "quartet", "sextet"], "other_low_spins'_electronic_energies_over_it_kJ_per_mol": {"sextet": {"ωB97M-V": 38.8, "PBE0-D3(BJ)": 29.3, "r²SCAN-D4": 30.5, "ωB97M(2)": 42.1}, "doublet": {"ωB97M-V": 37.7, "PBE0-D3(BJ)": 43.4, "r²SCAN-D4": 49.8, "ωB97M(2)": 35.3}}, "in_PBE0-D3(BJ)": {"ligands": [{"ligand": "Cl", "count": 2, "distances_Å": {"Ru–Cl": [2.204]}, "summed_bond_order": 0.86, "intrinsic_charge_e": -0.36}, {"ligand": "Cl", "count": 1, "distances_Å": {"Ru–Cl": [2.165]}, "summed_bond_order": 1.06, "intrinsic_charge_e": -0.22}], "centre's_charge_e": {"intrinsic": 0.94, "Bader": 1.19}, "atoms_Å": "Ru 0.000 0.000 0.000; Cl 1.279 0.752 1.629; Cl -1.975 -0.211 -0.954; Cl 1.357 -1.055 -1.317"}}, {"species": "Cl", "spin_in_ωB97M-V": "doublet"}], "relaxed_again_in_plane_waves": {"method": "From the same search, relaxed in rev-vdW-DF2 with the spin held, and with vibrations by finite differences. Its entropy is harmonic, at 1 bar, with softer modes raised to 50 cm⁻¹.", "species": [{"species": "RuCl4", "in_rev-vdW-DF2": {"spin": "singlet", "entropy_at_298_K_J_per_mol_K": 374, "wavenumbers_cm⁻¹_(imaginary_as_negative)": "88 88 88 90 90 381 419 419 419"}, "other_low_spins'_electronic_energies_over_it_kJ_per_mol": {"quintet": {"rev-vdW-DF2": 26.8, "r²SCAN+rVV10": -5.3, "optB88-vdW": 25.4, "RPBE": 17.3}, "triplet": {"rev-vdW-DF2": 30.4, "r²SCAN+rVV10": 16.5, "optB88-vdW": 29.4, "RPBE": 26.8}}}, {"species": "Ru2Cl8", "in_rev-vdW-DF2": {"spin": "quintet", "entropy_at_298_K_J_per_mol_K": 581, "wavenumbers_cm⁻¹_(imaginary_as_negative)": "47 55 75 97 108 111 129 144 150 151 157 169 176 198 210 242 284 313 355 359 365 375 378 387"}}]}, "notes_on_the_results": {"doubts": ["The fastest channel, RuCl4 → RuCl3 + Cl, needs a change of spin, so its real rate may be lower by many powers of ten.", "CCSD(T)'s energy to split Ru2Cl8 isn't given, as its restricted orbitals can't hold opposed spins.", "The methods disagree on the spin of RuCl4: the quintet is lower in r²SCAN-D4. Every value is for the singlet.", "In ωB97M-V, Ru2Cl8 is a mixture of spins (⟨S²⟩ is 2.03, against 0.00 for a pure singlet), and its energy isn't corrected for that.", "CCSD(T) is unsure for Ru2Cl8, whose T1 diagnostic is 0.049.", "The DFT code warned of Ru2Cl8 in CCSD(T) (other roots), so that method's value is less sure.", "The methods disagree on the spin of Ru2Cl8: the quintet is lower in r²SCAN-D4. Every value is for the singlet.", "The DFT code warned of RuCl3 in CCSD(T) (reference not lowest), so that method's value is less sure."]}, "run_times": ["search over shapes, conformers and spins, with the learned potential OrbMol-v2, 3 runs (4 to 10 atoms): 27 to 180 s each on 4 vCPUs (AMD EPYC).", "rev-vdW-DF2 relaxations and vibrations in plane waves, in the DFT code, 3 runs (5 to 10 atoms): 3,542 to 18,812 s each on 8 vCPUs (AMD EPYC, Intel Xeon).", "single points in four functionals in plane waves, in the DFT code, 10 runs (1 to 10 atoms): 75 to 862 s each on 8 vCPUs (AMD EPYC, Intel Xeon).", "PBE0-D3(BJ) relaxations and vibrations, in the DFT code, 3 runs (1 to 5 atoms): 5 to 5,158 s each on 4 vCPUs (AMD EPYC).", "single points in four functionals, with PBE0's charges and bond orders, in the DFT code, 7 runs (1 to 5 atoms): 4 to 523 s each on 4 vCPUs (AMD EPYC).", "survey of the ways to fall apart, with the learned potential OrbMol-v2 (5 atoms): 20 s on 4 vCPUs (AMD EPYC).", "PBE0 single points without and with spin–orbit coupling, in the DFT code, 3 runs (2 to 5 atoms): 3 to 74 s each on 4 vCPUs (AMD EPYC).", "CCSD(T) in a triple-zeta basis, and MP2 in a quadruple-zeta one, in the DFT code, 3 runs (4 to 5 atoms): 61 to 276 s each on 8 vCPUs (AMD EPYC).", "PBE0-D3(BJ) relaxations and vibrations, in the DFT code (10 atoms): 9,885 s on 16 vCPUs (AMD EPYC).", "single points in four functionals, with PBE0's charges and bond orders, in the DFT code, 2 runs (10 atoms): 1,259 to 1,284 s each on 8 vCPUs (AMD EPYC).", "PBE0 single points without and with spin–orbit coupling, in the DFT code (10 atoms): 1,546 s on 8 vCPUs (AMD EPYC).", "CCSD(T) in a triple-zeta basis, and MP2 in a quadruple-zeta one, in the DFT code (10 atoms): 256 s on one H200.", "CCSD(T) in a triple-zeta basis, and MP2 in a quadruple-zeta one, in the DFT code (1 atoms): 3 s on 4 vCPUs (AMD EPYC).", "search for a saddle point, with the learned potential OrbMol-v2 (5 atoms): 49 s on 4 vCPUs (AMD EPYC)."]}